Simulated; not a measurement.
{"material": "amorphous Lu₀.₈Hf₀.₂O₁.₆ on GaN", "family": "amorphous insulators on GaN and silicon carbide", "design": {"channel": "GaN", "host": "Lu", "guest": "Hf", "share": 0.2, "nitrogen": 0}, "what": "one cell of amorphous Lu₀.₈Hf₀.₂O₁.₆", "formula": "Hf8Lu32O64", "method": "Quenched from the melt with the learned potential PET-MAD, which also gave the vibrations, and relaxed with its cell in r²SCAN (our DFT code). The gap with vibrations is from one snapshot, so its difference from the gap at rest is noisy. A gap is at Γ. It passes over one filled level for every 20 anions, and up to as many empty ones that are spread over fewer than ten atoms. The optical permittivity is from r²SCAN in VASP.", "check_against_measurements": {"summary": "Barriers for holes were compared with 18 photoemission values from three groups, mostly of simple oxides on GaN. A change of insulator within one group's values was 0.63 eV off, against 1.03 eV for predicting no change, but among the metal oxides alone it was hardly better than predicting no change. Barriers for electrons failed the same check (1.6 eV off, no better than no change), and oxynitrides, the interface's own dipole and the other properties are unchecked.", "properties": {"barrier for holes": {"bar": "missed, with an error in a change of 0.63 eV, where 0.5 was allowed and predicting no change gives 1.03", "least_change_taken_as_resolved": "0.65 eV"}}, "failed": {"barrier for electrons": "an error in a change of 1.63 eV, against a bar of 0.50 and 1.60 for predicting no change"}}, "caveats": ["The hybrid's gaps of these glasses can miss those of real films by about 2 eV either way. Silica's is 9.9 eV against a measured 8.9 (Afanas'ev and Stesmans, 2000), and MgO's barriers on GaN are 2.3 eV for holes and 0.1 for electrons, against a measured 1.2 and 2.8 (Supardan and colleagues, 2019)."], "caution": "Some of these results are doubtful; see the notes after them.", "quench_ps": 14.1, "partly_crystallised": false, "density_g_cm3": 9.485, "optical_permittivity_zz": 3.855, "gap_ev": {"r2scan": 4.073, "hse06": 5.204, "dielectric_dependent_pbe0": 6.027, "dielectric_dependent_pbe0_with_vibrations": 5.792}, "cations": {"Hf": {"anions_around": 6.25, "median_bond_angstrom": 2.112}, "Lu": {"anions_around": 6.219, "median_bond_angstrom": 2.231}}, "largest_force_left_ev_angstrom": 0.028, "structure_from_learned_potential": {"lattice_angstrom": [[11.192, 0.0, 0.0], [0.0, 11.192, 0.0], [0.0, 0.0, 11.192]], "sites_fractional": [["O", 0.0677, 0.6334, 0.502], ["Lu", 0.959, 0.2569, 0.1252], ["Lu", 0.4407, 0.8247, 0.3341], ["O", 0.8224, 0.9001, 0.6381], ["Hf", 0.5175, 0.9625, 0.8324], ["O", 0.4237, 0.2964, 0.6875], ["O", 0.8148, 0.8495, 0.1236], ["Hf", 0.9889, 0.4955, 0.3826], ["O", 0.3536, 0.8648, 0.8312], ["O", 0.3787, 0.1733, 0.1744], ["Lu", 0.9453, 0.9715, 0.0403], ["O", 0.5075, 0.0559, 0.673], ["O", 0.2591, 0.8738, 0.3716], ["O", 0.4041, 0.0703, 0.9365], ["Lu", 0.6697, 0.732, 0.0677], ["Lu", 0.1927, 0.5075, 0.0015], ["O", 0.9597, 0.1755, 0.4306], ["O", 0.911, 0.1614, 0.947], ["Lu", 0.7905, 0.7639, 0.7894], ["O", 0.0339, 0.8695, 0.2001], ["O", 0.6262, 0.5847, 0.5754], ["Lu", 0.3228, 0.4584, 0.7353], ["O", 0.5133, 0.2144, 0.4776], ["Lu", 0.4406, 0.5013, 0.2017], ["O", 0.8619, 0.6559, 0.6438], ["O", 0.8535, 0.9098, 0.884], ["O", 0.3659, 0.8424, 0.1412], ["O", 0.3377, 0.6438, 0.2972], ["O", 0.0449, 0.9254, 0.4788], ["O", 0.6922, 0.3701, 0.811], ["Lu", 0.7395, 0.4488, 0.2227], ["Lu", 0.3944, 0.7413, 0.973], ["Lu", 0.2577, 0.5818, 0.454], ["O", 0.5994, 0.8239, 0.7338], ["O", 0.1454, 0.3901, 0.6845], ["O", 0.402, 0.5068, 0.5563], ["O", 0.6245, 0.7772, 0.25], ["Lu", 0.8537, 0.0656, 0.7727], ["O", 0.2148, 0.6928, 0.0292], ["Lu", 0.1179, 0.7655, 0.8668], ["Lu", 0.7721, 0.4768, 0.6664], ["O", 0.5579, 0.8096, 0.4952], ["O", 0.6597, 0.0919, 0.8517], ["O", 0.3557, 0.4429, 0.923], ["O", 0.4636, 0.604, 0.7926], ["Lu", 0.5365, 0.1964, 0.2899], ["Hf", 0.537, 0.41, 0.4696], ["O", 0.7177, 0.0587, 0.4113], ["Lu", 0.0388, 0.291, 0.8367], ["Lu", 0.5559, 0.475, 0.9214], ["Hf", 0.494, 0.6928, 0.6403], ["O", 0.0279, 0.4142, 0.0022], ["Lu", 0.0757, 0.2632, 0.5469], ["Lu", 0.2451, 0.28, 0.2852], ["O", 0.2489, 0.0314, 0.6622], ["Lu", 0.0385, 0.0454, 0.3224], ["O", 0.842, 0.8116, 0.3855], ["O", 0.1087, 0.9396, 0.9417], ["Lu", 0.3641, 0.1561, 0.5734], ["Lu", 0.0401, 0.5632, 0.6883], ["O", 0.9591, 0.667, 0.8924], ["O", 0.4181, 0.3654, 0.3382], ["O", 0.5114, 0.9961, 0.2987], ["O", 0.5141, 0.6162, 0.056], ["Lu", 0.4545, 0.0064, 0.1134], ["Lu", 0.1986, 0.7699, 0.2133], ["O", 0.9983, 0.1705, 0.7004], ["O", 0.7185, 0.6081, 0.8935], ["Hf", 0.9084, 0.7312, 0.2326], ["O", 0.6315, 0.1041, 0.1317], ["O", 0.8335, 0.5874, 0.3453], ["Lu", 0.7188, 0.9728, 0.2472], ["Hf", 0.8733, 0.5166, 0.9569], ["Lu", 0.7855, 0.2249, 0.4727], ["Hf", 0.5947, 0.2352, 0.7269], ["Lu", 0.2106, 0.88, 0.56], ["Lu", 0.6828, 0.2273, 0.9968], ["O", 0.2782, 0.4083, 0.1387], ["O", 0.5235, 0.2748, 0.9028], ["O", 0.5862, 0.5345, 0.336], ["O", 0.1877, 0.5882, 0.8098], ["Lu", 0.3609, 0.2641, 0.0022], ["O", 0.6639, 0.3477, 0.5848], ["O", 0.8861, 0.08, 0.1949], ["Lu", 0.6519, 0.9726, 0.565], ["O", 0.6782, 0.3176, 0.3442], ["O", 0.5693, 0.3807, 0.1106], ["O", 0.9206, 0.3801, 0.2652], ["O", 0.2206, 0.1791, 0.4504], ["Hf", 0.9434, 0.8008, 0.5459], ["O", 0.2032, 0.2218, 0.9021], ["O", 0.7349, 0.1379, 0.6406], ["O", 0.5557, 0.8683, 0.9865], ["O", 0.1122, 0.1749, 0.1983], ["Lu", 0.2352, 0.0403, 0.8486], ["O", 0.1525, 0.4181, 0.404], ["O", 0.9206, 0.4147, 0.5358], ["Lu", 0.6824, 0.6831, 0.4119], ["O", 0.3314, 0.7277, 0.5716], ["O", 0.0735, 0.7907, 0.6812], ["O", 0.8216, 0.6105, 0.1148], ["O", 0.92, 0.4477, 0.7915], ["O", 0.0577, 0.6301, 0.2552], ["O", 0.7996, 0.3719, 0.0514]]}, "structure_after_r2scan": {"lattice_angstrom": [[11.304, 0.016, 0.179], [0.016, 11.05, 0.013], [0.179, 0.013, 11.288]], "sites_fractional": [["O", 0.0649, 0.6312, 0.4993], ["Lu", 0.9623, 0.2572, 0.124], ["Lu", 0.4381, 0.8246, 0.3384], ["O", 0.8242, 0.9007, 0.638], ["Hf", 0.5223, 0.9624, 0.8338], ["O", 0.4254, 0.2974, 0.696], ["O", 0.8146, 0.8493, 0.1236], ["Hf", 0.9873, 0.4935, 0.3797], ["O", 0.3625, 0.8649, 0.8308], ["O", 0.3816, 0.175, 0.1744], ["Lu", 0.943, 0.9723, 0.0351], ["O", 0.5107, 0.0596, 0.6773], ["O", 0.2566, 0.8756, 0.3686], ["O", 0.4051, 0.0694, 0.9397], ["Lu", 0.6693, 0.7314, 0.0695], ["Lu", 0.1919, 0.5077, 0.0075], ["O", 0.96, 0.1712, 0.4333], ["O", 0.9153, 0.1605, 0.9451], ["Lu", 0.7887, 0.7639, 0.7889], ["O", 0.0327, 0.8684, 0.1972], ["O", 0.625, 0.5882, 0.5749], ["Lu", 0.3213, 0.4593, 0.7375], ["O", 0.5094, 0.2143, 0.4771], ["Lu", 0.4419, 0.5017, 0.2035], ["O", 0.8616, 0.6539, 0.6453], ["O", 0.8557, 0.909, 0.8816], ["O", 0.3672, 0.8412, 0.1424], ["O", 0.3338, 0.6425, 0.2994], ["O", 0.0443, 0.9241, 0.4766], ["O", 0.6924, 0.3739, 0.8109], ["Lu", 0.741, 0.4481, 0.2222], ["Lu", 0.3936, 0.7419, 0.9737], ["Lu", 0.2567, 0.5762, 0.4561], ["O", 0.6022, 0.8241, 0.7312], ["O", 0.1473, 0.3916, 0.6783], ["O", 0.4002, 0.506, 0.5581], ["O", 0.6238, 0.7781, 0.2513], ["Lu", 0.8547, 0.0662, 0.7696], ["O", 0.2128, 0.6966, 0.0283], ["Lu", 0.113, 0.7633, 0.8649], ["Lu", 0.7732, 0.4749, 0.6624], ["O", 0.5568, 0.8151, 0.4953], ["O", 0.6622, 0.0934, 0.8519], ["O", 0.3544, 0.4448, 0.9237], ["O", 0.4624, 0.6065, 0.792], ["Lu", 0.5347, 0.1979, 0.2903], ["Hf", 0.5359, 0.4096, 0.4694], ["O", 0.7172, 0.0589, 0.4111], ["Lu", 0.0425, 0.2892, 0.8354], ["Lu", 0.5529, 0.479, 0.9196], ["Hf", 0.4923, 0.6965, 0.6397], ["O", 0.0282, 0.4151, 0.9991], ["Lu", 0.074, 0.262, 0.5448], ["Lu", 0.2466, 0.2769, 0.2879], ["O", 0.2528, 0.0259, 0.6649], ["Lu", 0.0319, 0.0417, 0.3177], ["O", 0.8437, 0.81, 0.3859], ["O", 0.1086, 0.9392, 0.9398], ["Lu", 0.3648, 0.1603, 0.5816], ["Lu", 0.04, 0.564, 0.6896], ["O", 0.9556, 0.6657, 0.8864], ["O", 0.4163, 0.3666, 0.3408], ["O", 0.5101, 0.9966, 0.2977], ["O", 0.5115, 0.6183, 0.0569], ["Lu", 0.4587, 0.0053, 0.1136], ["Lu", 0.1984, 0.7702, 0.215], ["O", 0.0026, 0.1686, 0.701], ["O", 0.717, 0.6101, 0.8991], ["Hf", 0.9083, 0.73, 0.2303], ["O", 0.6338, 0.1041, 0.132], ["O", 0.8319, 0.5857, 0.344], ["Lu", 0.7169, 0.9731, 0.2482], ["Hf", 0.8713, 0.5145, 0.9537], ["Lu", 0.7859, 0.2274, 0.4701], ["Hf", 0.595, 0.2367, 0.7311], ["Lu", 0.2074, 0.8811, 0.5574], ["Lu", 0.6827, 0.2299, 0.9978], ["O", 0.28, 0.4094, 0.1413], ["O", 0.5246, 0.2766, 0.9071], ["O", 0.5835, 0.5376, 0.336], ["O", 0.1839, 0.5853, 0.8127], ["Lu", 0.3587, 0.2628, 0.0018], ["O", 0.6581, 0.3486, 0.5856], ["O", 0.8865, 0.0815, 0.1934], ["Lu", 0.6557, 0.9736, 0.5681], ["O", 0.675, 0.3191, 0.3461], ["O", 0.575, 0.3833, 0.1114], ["O", 0.9178, 0.376, 0.2662], ["O", 0.2269, 0.1833, 0.4582], ["Hf", 0.9432, 0.7982, 0.5428], ["O", 0.2054, 0.2219, 0.8999], ["O", 0.7376, 0.1411, 0.6401], ["O", 0.5596, 0.8682, 0.9856], ["O", 0.1127, 0.1765, 0.2029], ["Lu", 0.2409, 0.0362, 0.8503], ["O", 0.1487, 0.4162, 0.4002], ["O", 0.9159, 0.4098, 0.5327], ["Lu", 0.6808, 0.6848, 0.4106], ["O", 0.3328, 0.7307, 0.5658], ["O", 0.0728, 0.7866, 0.6787], ["O", 0.8233, 0.6093, 0.1136], ["O", 0.9193, 0.444, 0.7893], ["O", 0.0555, 0.627, 0.2512], ["O", 0.8043, 0.3685, 0.0522]]}, "notes_on_the_results": {"known_limit": "Against 12 measured cases on GaN and SiC, ten of this method's conduction edges were within about 0.8 eV, as often high as low. MgO's was about 3 eV too low, and that of an oxide of Al and Ti 1.5 eV too high. So a change in the barrier for electrons between insulators was no better than predicting none. "}, "run_times": ["r²SCAN and HSE06 on the channel's crystal in our DFT code (4 atoms): 11 s on 16 vCPUs (Intel Xeon).", "melt, quench and vibrations of the glass with PET-MAD, 6 runs (104 atoms): 2,492 to 2,646 s each on 4 vCPUs (AMD EPYC).", "r²SCAN relaxation of the glass in our DFT code, 6 runs (104 atoms): 141 to 782 s each on 16 vCPUs (AMD EPYC, Intel Xeon).", "levels of the glass in our DFT code, once with HSE06 and twice with dielectric-dependent PBE0, 6 runs (104 atoms): 577 to 1,160 s each on 16 vCPUs (AMD EPYC, Intel Xeon).", "melt and quench of the insulator on the channel with PET-MAD, 10 runs (281 atoms): 1,081 to 1,818 s each on 16 vCPUs (AMD EPYC).", "r²SCAN relaxation of the stack in our DFT code, 10 runs (371 atoms): 365 to 853 s each on 16 vCPUs (AMD EPYC, Intel Xeon)."]}